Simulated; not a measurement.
{"formula": "Ti2Pd3Cu4", "space_group": "C2/m", "property": "orbital make-up of the electronic states", "method": {"name": "r²SCAN, with Löwdin's projections of the states", "program": "our DFT code", "known_error": "In our tests on 61 crystals, our DFT code and VASP agreed within 0.05 eV on a centre and 1 point on a share nine times in ten, but another choice of orbitals often changes a share by 10 to 60% of itself, and typically moves a centre by 0.1 eV, or by 0.3 for an early metal's d and 0.7 for a metal's p."}, "notes": ["Our DFT code projects the states on free atoms' orbitals, made orthogonal by Löwdin's method, and our own script averages over energy, so counts and shares are approximate.", "A shell's centre is the mean energy of the middle 80% of its filled states, over all its element's atoms, and its marks are the means around their 10% and 90% points. Its count includes its share of the bonds, so a formally empty shell has one too.", "Energies are from the Fermi level, and states are counted down to −12 eV, or −17 for Ti 3d. A shell may have gaps between its marks, so its centre is a mean and needn't be a level. Weight in a distant band can pull a mark far out, and the centre too.", "Densities of states are of both spins, and are converged to about 5%, except beside narrow peaks and in dips. Those at the Fermi level are averaged over about 0.1 eV, so beside a steep edge they take in its tail.", "The rest of the states lies in shells that aren't named, such as most elements' outer s, or in no orbital, as between the atoms. Most metals' empty p shells aren't projected on, so their neighbours' counts and shares take in part of that weight."], "structure": {"cell": {"a": 8.702, "b": 3.696, "c": 8.151, "beta": 111.77}, "sites": [["Ti", "4i", 0.3326, 0, 0.7728], ["Pd", "2a", 0, 0, 0], ["Pd", "4i", 0.3304, 0, 0.4336], ["Cu", "4i", 0.0063, 0, 0.6738], ["Cu", "4i", 0.3327, 0, 0.1063]], "relaxed_in": "r²SCAN", "starting_structure": "a calculated one from the Alexandria database"}, "values": {"filled_shells": {"Ti 3d": {"electrons_per_atom": 2.8, "centre_eV": -2.52, "lower_mark_eV": -5.2, "upper_mark_eV": -0.4}, "Pd 4d": {"electrons_per_atom": 9.3, "centre_eV": -3.77, "lower_mark_eV": -5.3, "upper_mark_eV": -1.9}, "Cu 3d": {"electrons_per_atom": 9.7, "centre_eV": -3.16, "lower_mark_eV": -4.6, "upper_mark_eV": -2.0}}, "states_at_the_fermi_level_per_eV_per_atom": 0.38, "mean_states_per_eV_per_atom_in_ranges_from_the_fermi_level": {"−1.5 to 0 eV": 0.51, "−0.3 to 0 eV": 0.37, "0 to 0.3 eV": 0.5, "0 to 1.5 eV": 0.92}, "shares_at_the_fermi_level_percent": {"Ti 3d": 48, "Pd 4d": 14, "Cu 3d": 8, "the rest": 29}, "states_at_the_fermi_level_per_eV_per_atom_of_its_element": {"Ti 3d": 0.82, "Pd 4d": 0.16, "Cu 3d": 0.064}}, "ground_state": {"method": "r²SCAN", "program": "our DFT code", "energy_above_hull_meV_per_atom": 40, "magnetic_order": "none"}, "notes_on_the_results": {"notes": ["Within 1.5 eV of the Fermi level the density of states, per eV and atom and averaged over about 0.1 eV, is highest (1.88) at +1.05 eV. It stays above half of that from +0.83 to +1.43 eV. Within 1.5 eV of the Fermi level it is lowest (0.35) at −0.05 eV."]}, "run_times": {"this_property": ["Our DFT code, r²SCAN single point with density of states (9 atoms, 11×11×11 k-mesh, 20×20×20 k-mesh for the density of states): 1.9 min on 16 vCPUs (AMD EPYC)."]}}